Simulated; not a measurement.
{"formula": "ScNpO4(OH)2", "space_group": "P-1", "property": "spin–orbit splittings at the band edges", "method": {"name": "r²SCAN with spin–orbit coupling", "program": "dft", "known_error": "In our tests on 11 semiconductors with no atom heavier than tellurium, r²SCAN's split-off energies were typically 5% under the measured ones (in Carrier and Wei, arXiv:cond-mat/0403409), while its gaps are usually too narrow, and its spin splittings have had only one test against measurement (Sakano et al., arXiv:1205.3005)."}, "notes": ["The bands, and so the gap, were made self-consistent with spin–orbit coupling, with no atom moved.", "The crystal has an inversion, which with time reversal keeps every level twofold, so no band's spins are split.", "Coordinates of k are in the reciprocal axes of the conventional cell.", "The remaining notes are on the crystal's structure and ground state.", "Where empty 5f levels set the gap, that in r²SCAN can be far narrower than a hybrid functional's, and we haven't tested it against measurement.", "With spin–orbit coupling a gap in r²SCAN is usually too narrow, so it needn't be nearer the real one than the gap without."], "structure": {"cell": {"a": 5.049, "b": 5.215, "c": 5.631, "alpha": 62.97, "beta": 89.53, "gamma": 63.61}, "sites": [["Sc", "1a", 0, 0, 0], ["Np", "1f", 0.5, 0, 0.5], ["O", "2i", 0.0782, 0.5193, 0.24], ["O", "2i", 0.2683, 0.8579, 0.7415], ["O", "2i", 0.382, 0.8737, 0.269], ["H", "2i", 0.1021, 0.503, 0.7619]], "relaxed_in": "r²SCAN", "starting_structure": "a calculated one from the Alexandria database"}, "values": {"r²SCAN_gap_without_the_coupling_eV": 1.22, "r²SCAN_gap_with_the_coupling_eV": 1.11, "valence_top_at": "zone-boundary point k = (0.5, 0.5, 0)", "conduction_bottom_at": "zone-boundary point k = (0.5, 0.5, 0)", "valence_spin_splitting_meV": 0, "valence_spin_splitting_coefficient_α_eV_Å": 0, "conduction_spin_splitting_meV": 0, "conduction_spin_splitting_coefficient_α_eV_Å": 0}, "ground_state": {"method": "r²SCAN", "program": "dft", "energy_above_hull_meV_per_atom": 59, "magnetic_order": "none"}, "notes_on_the_results": {"notes": ["Without the coupling, the conduction edge at the zone-boundary point k = (0.5, 0, 0) has three levels within 999 meV. With it, the second pair of levels there lies 753 meV higher than the first, and the third 1.17 eV higher. The closest fit to one threefold level has a split-off energy of 589 meV. That doesn't count as a value, since they may be unrelated f levels of Np.", "Without the coupling, the valence edge isn't a threefold level that lies clear of the other bands, so it gets no split-off energy."]}, "run_times": {"this_property": ["r²SCAN+SOC single point with band energies (10 atoms, 100 k-points, with a search for the band edges over many further k-points): 32 s on 16 vCPUs (AMD EPYC)."]}}